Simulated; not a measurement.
{"formula": "Cu2BSe3", "space_group": "Cmc2_1", "property": "electric field gradients and quadrupole couplings", "method": {"name": "r²SCAN", "program": "dft", "known_error": "In our tests on 74 crystals, 83 quadrupole couplings of various elements lay typically 10% from the measured ones, and within 25% four times in five, though small ones can be far off."}, "notes": ["The gradients are for atoms at rest. Vzz is the tensor's principal value of largest size. A coupling is the size of eQVzz/h, for the isotope's tabulated quadrupole moment Q (Stone, IAEA, INDC(NDS)-0833, 2021). A site's number counts its element's sites in the structure's order."], "caution": "Some of these results are doubtful; see the notes after them.", "values": {"sites": {"Cu": {"Vzz_1e21_V_per_m2": -1.41, "asymmetry": 0.29, "Vzz_axis": "at 25° to its shortest bond (to Se)", "isotope": "63Cu", "quadrupole_coupling_size_MHz": 7.48, "highest_NQR_line_MHz": 3.79}, "B": {"Vzz_1e21_V_per_m2": 0.55, "asymmetry": 0.51, "isotope": "11B", "quadrupole_coupling_size_MHz": 0.538, "highest_NQR_line_MHz": 0.281}, "Se1": {"Vzz_1e21_V_per_m2": -23.2, "asymmetry": 0.87}, "Se2": {"Vzz_1e21_V_per_m2": 18.3, "asymmetry": 0.27}}}, "structure": {"cell": {"a": 11.034, "b": 6.458, "c": 6.083}, "sites": [["Cu", "8b", 0.1597, 0.1606, 0], ["B", "4a", 0, 0.3472, 0.4788], ["Se", "4a", 0, 0.3598, 0.8364], ["Se", "8b", 0.1527, 0.19, 0.3841]], "relaxed_in": "r²SCAN", "starting_structure": "a calculated one from the Alexandria database"}, "ground_state": {"method": "r²SCAN", "program": "dft", "energy_above_hull_meV_per_atom": 28, "magnetic_order": "none"}, "notes_on_the_results": {"notes": ["At Cu, a coarser mesh of k-points changes the gradient by 6%.", "By Löwdin's projections, Cu's d orbitals hold 9.72 electrons, and dxy + dx²−y² − (dxz + dyz)/2 − dz² is −0.02, with z along the axis of Vzz. These counts move charge from anions to cations, so they compare only between sites with like neighbours, and to about 0.03 electron. A positive imbalance makes Vzz more positive, but uneven p orbitals, which aren't counted, often outweigh it.", "At B, Se1 and Se2, a coarser mesh of k-points may change the gradient by up to a quarter, or by 0.04 × 10²¹ V/m² where it is small.", "Where the asymmetry is near 1, Vzz's sign and axis say little."]}, "run_times": {"this_property": ["r²SCAN single point with electric field gradients (12 atoms, 900 k-points): 32 s on 16 vCPUs (AMD EPYC).", "r²SCAN single point with electric field gradients (12 atoms, 384 k-points): 52 s on 4 vCPUs (AMD EPYC).", "r²SCAN single point (12 atoms, 384 k-points): 70 s on 4 vCPUs (AMD EPYC).", "Together these used 17 vCPU-minutes."]}}